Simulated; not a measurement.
{"formula": "BaO", "space_group": "Fm-3m", "property": "the elastic constants, and the bulk, shear and Young's moduli", "method": {"name": "small strains, starting from the crystal as relaxed in optB88-vdW", "program": "VASP 6.6.1", "run_in": "optB88-vdW", "as_run": ["VASP strained the relaxed crystal, in optB88-vdW."], "in_general": "The cell is strained slightly along each independent direction, its atoms are relaxed, and the elastic constants are read from the stresses, in the ground state's own method and magnetic order. The moduli are Hill's means for a dense polycrystal at 0 K. They say how a perfect crystal gives at first, and nothing of when it yields or breaks. Our DFT code, VASP or ABINIT gives the forces and stresses, and our own scripts fit the constants to them. Outside our DFT code they also relax the atoms, and they correct VASP's stress for its cutoff."}, "notes": ["VASP strained the relaxed crystal, in optB88-vdW."], "structure": {"cell": {"a": 5.541}, "sites": [["Ba", "4a", 0, 0, 0], ["O", "4b", 0.5, 0.5, 0.5]], "relaxed_in": "optB88-vdW", "starting_structure": "a measured one from the Crystallography Open Database"}, "values": {"bulk_modulus_in_GPa": 75, "shear_modulus_in_GPa": 38, "Young's_modulus_in_GPa": 98}, "notes_on_the_results": {"notes": ["Elastic constants in GPa (atoms relaxed under strains of about 1%): C₁₁ = 134, C₁₂ = 46.3, C₄₄ = 34.6.", "A polycrystal, by Hill's mean: bulk modulus 75.5 GPa, shear modulus 38.0 GPa, Young's modulus 97.7 GPa, Poisson's ratio 0.28."]}, "run_times": {"this_calculation": ["The learned potential PET-OMat, finite-difference Hessian to precondition DFT's relaxation, 2 runs (2 atoms): 1 s each on 4 vCPUs (AMD EPYC).", "VASP, optB88-vdW relaxation in a fixed cell for the elastic constants, 2 runs (2 atoms, 432 k-points, 1 step): 17 to 18 s each on 16 vCPUs (AMD EPYC).", "Together these used 9.5 vCPU-minutes."]}}